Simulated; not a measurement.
{"formula": "Sr2MnSn2O8", "space_group": "C2/m", "property": "Mössbauer parameters", "of": {"nucleus": "119Sn"}, "method": {"name": "r²SCAN", "program": "dft", "known_error": "In our tests its isomer shifts missed 27 measured ones by 0.12 mm/s on average, and its splittings were typically a quarter off, and too large for tin(II)."}, "notes": ["Those differ slightly, which adds to the error of any difference between the runs, and can by itself fail a check.", "The parameters are for atoms at rest. Velocities are for the γ ray of 23.87 keV. They are calculated without the U, on the structure and in the magnetic order that r²SCAN+U gave. The splitting has the sign of eQVzz, for the excited level's tabulated quadrupole moment Q of −132 mb (Stone, IAEA, INDC(NDS)-0833, 2021).", "The hyperfine field rests on the calculated magnetic order, leaves out its orbital and dipolar parts, and isn't given as a value. At Sb in Pd₂MnSb it was 15% too large (Phys. Rev. C 13, OSTI 7362589).", "The isomer shift is against CaSnO₃ or SnO₂, from the density at the nucleus by a straight line that is fitted to the measured shifts of 27 sites. How well it ranks similar crystals hasn't been tested.", "Spin–orbit coupling is left out, which can move the gradients at and beside Sn. In our tests it moved some heavy elements' by next to nothing, and Bi's in Bi₂Se₃ by over half.", "The gradients are those of the magnetic state, whose order, uneven filling of the orbitals or slight distortion can give a site a gradient or an asymmetry that the structure's symmetry forbids.", "The remaining notes are on the crystal's structure and ground state.", "In our tests on oxides, the gap in r²SCAN with a U missed measured ones by 0.5 eV on average, and was about as often too wide as too narrow.", "r²SCAN+U can choose the wrong magnetic order, or give one to a crystal that really has none."], "values": {"sites": {"Sn": {"isomer_shift_mm_per_s": 0.28, "quadrupole_splitting_mm_per_s": -0.89, "Vzz_1e21_V_per_m2": 10.3, "asymmetry": 0.52, "Vzz_axis": "at 84° to its shortest bond (to O)", "contact_hyperfine_field_T": null}}}, "structure": {"cell": {"a": 11.774, "b": 6.432, "c": 5.103, "beta": 109.74}, "sites": [["Sr", "4i", 0.2796, 0, 0.8483], ["Mn", "2a", 0, 0, 0], ["Sn", "4h", 0, 0.2589, 0.5], ["O", "4i", 0.094, 0, 0.3918], ["O", "4i", 0.3873, 0, 0.5127], ["O", "8j", 0.0976, 0.2068, 0.9085]], "relaxed_in": "r²SCAN+U (U = 1.7 eV on Mn)", "starting_structure": "a calculated one from the Open Quantum Materials Database"}, "ground_state": {"method": "r²SCAN+U", "program": "dft", "energy_above_hull_meV_per_atom": 26, "magnetic_order": "antiferromagnetic"}, "notes_on_the_results": {"notes": ["At Sn the calculation gives a contact hyperfine field of zero.", "By Löwdin's projections, Sn's valence shell holds 0.82 s and 1.48 p electrons, of which the p orbital along the axis of Vzz holds 0.48 electrons, and the two across it 0.50 each on average. These counts move charge from anions to cations, so they compare only between sites with like neighbours, and to about 0.03 electron. In our tests an imbalance of under 0.2 electron followed the gradient poorly. In a few test crystals an s electron was worth about +3.6 mm/s of shift, and a p electron −0.4."]}, "run_times": {"this_property": ["r²SCAN single point (26 atoms, 30 k-points, spin-polarised): 24 s on 4 vCPUs (Intel Xeon Platinum 8488C).", "r²SCAN single point (26 atoms, 120 k-points, spin-polarised): 74 s on 16 vCPUs (Intel Xeon).", "r²SCAN single point with electric field gradients (26 atoms, 120 k-points, spin-polarised): 30 s on 16 vCPUs (AMD EPYC).", "r²SCAN single point (26 atoms, 120 k-points, spin-polarised): 45 s on 16 vCPUs (AMD EPYC).", "Together these used 41 vCPU-minutes."]}}